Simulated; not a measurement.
{"formula": "TaB2", "space_group": "P6/mmm", "property": "phonon spectrum", "method": {"name": "harmonic phonons by finite displacements in r²SCAN", "program": "The DFT code for the forces and phonopy 4.13 for the interpolation, with our own scripts for the force constants and sums", "known_error": "In our tests on crystals that r²SCAN makes metals without moments, the entropy at 298 K was typically 2% from the measured one and at worst 13% too low (13 crystals), the highest optical frequency at Γ, without any longitudinal shift, typically 4% and at worst 14% (14), and the zone's boundary wasn't tested."}, "notes": ["The force constants are from frozen waves at 12 distinct wavevectors, on a superlattice that is at least 12 Å across.", "The electrons are smeared by 0.15 eV, which weakens any anomaly that comes from the Fermi surface.", "The sums over the modes are given whether or not the crystal survives to each temperature, and leave out anharmonicity, thermal expansion and the electrons' part.", "The k-points can move a metal's low modes far: in our tests a denser mesh raised one by half in one metal, and made a large imaginary one real in another.", "An instability that the Fermi surface causes between the calculated wavevectors could be missed, as could a weak one to a uniform strain.", "The Debye temperature is that of a Debye spectrum with the same mean frequency, and can lie far from the usual one, which rests on the sound waves.", "The dispersion's lines are in the reciprocal axes of the conventional cell, and run from Γ up to the wave that doubles the primitive cell. A point with * is interpolated, which is least sure for the lowest branches, and can make a real mode imaginary.", "The values leave out spin–orbit coupling."], "structure": {"cell": {"a": 3.09, "c": 3.306}, "sites": [["Ta", "1a", 0, 0, 0], ["B", "2d", "1/3", "2/3", 0.5]], "relaxed_in": "r²SCAN", "starting_structure": "a measured one from the Crystallography Open Database"}, "values": {"has_imaginary_modes": false, "highest_frequency_cm-1": 829, "optical_frequencies_at_gamma_cm-1": [410, 410, 477, 538, 808, 808], "frequencies_at_zone_boundary_cm-1": {"L": [106, 108, 146, 489, 542, 599, 720, 739, 782], "A": [111, 111, 131, 437, 437, 571, 582, 783, 783], "M": [133, 139, 142, 489, 519, 527, 712, 758, 774]}, "dispersion_cm-1": {"(ζ, 0, 0)": {"ζ = 0": [0, 0, 0, 410, 410, 477, 538, 808, 808], "ζ = 1/8*": [60, 68, 106, 424, 445, 482, 526, 796, 798], "ζ = 1/4": [104, 114, 156, 460, 488, 514, 543, 776, 781], "ζ = 3/8*": [130, 132, 153, 486, 500, 523, 655, 767, 774], "ζ = 1/2": [133, 139, 142, 489, 519, 527, 712, 758, 774]}, "(ζ, ζ, 0)": {"ζ = 0": [0, 0, 0, 410, 410, 477, 538, 808, 808], "ζ = 1/6*": [114, 132, 158, 479, 496, 504, 574, 770, 783], "ζ = 1/4": [134, 156, 157, 497, 500, 549, 674, 753, 807], "ζ = 1/3*": [138, 162, 162, 496, 496, 592, 719, 719, 829], "ζ = 1/2": [133, 139, 142, 489, 519, 527, 712, 758, 774]}, "(0, 0, ζ)": {"ζ = 0": [0, 0, 0, 410, 410, 477, 538, 808, 808], "ζ = 1/8*": [47, 47, 69, 410, 410, 488, 532, 799, 799], "ζ = 1/4": [83, 83, 113, 416, 416, 520, 535, 784, 784], "ζ = 3/8*": [104, 104, 129, 429, 429, 556, 564, 780, 780], "ζ = 1/2": [111, 111, 131, 437, 437, 571, 582, 783, 783]}}, "density_of_states": {"bin_width_cm-1": 50, "percent_of_modes": [0, 4, 19, 9, 0, 0, 0, 0, 2, 9, 17, 10, 3, 3, 4, 17, 3]}, "mean_frequency_cm-1": 458, "mean_frequency_by_element_cm-1": {"Ta": 138, "B": 619}, "debye_temperature_of_the_mean_frequency_K": 879, "widest_gap_cm-1": 241, "branch_groups": [{"branches": 3, "range_cm-1": [0, 169], "kinetic_energy_percent": {"Ta": 99}}, {"branches": 6, "range_cm-1": [410, 829], "kinetic_energy_percent": {"B": 99}}], "zero_point_energy_meV_per_atom": 85.3, "vibrational_free_energy_meV_per_atom": {"50 K": 85, "100 K": 84, "200 K": 76, "298 K": 62, "600 K": -11, "1000 K": -162}, "vibrational_entropy_J_per_K_mol_atoms": {"50 K": 1.1, "100 K": 4.4, "200 K": 10.6, "298 K": 16.2, "600 K": 29.9, "1000 K": 41.7}, "isochoric_heat_capacity_J_per_K_mol_atoms": {"50 K": 2.9, "100 K": 6.5, "200 K": 12.0, "298 K": 16.4, "600 K": 22.1, "1000 K": 23.8}, "isochoric_specific_heat_at_298_K_J_per_g_K": 0.243, "mean_on_site_force_constant_N_per_m": {"Ta": 230, "B": 255}, "rms_displacement_along_one_axis_at_298_K_Å": {"Ta": 0.053, "B": 0.059}, "rms_displacement_along_one_axis_at_0_K_Å": {"Ta": 0.027, "B": 0.052}, "rms_displacement_by_axis_at_298_K_Å": {"Ta": {"c": 0.061, "perpendicular to c": 0.048}, "B": {"c": 0.064, "perpendicular to c": 0.057}}}, "measured": ["Measured: Debye temperature 545 K.", "Measured: Debye temperature 452 K (calorimetric, low temperature, acoustic modes only convention, low-temperature heat capacity).", "Measured: heat capacity 48.12 J/(mol K), or 16.04 J/(K·mol of atoms) (AlB2 type).", "Measured: heat capacity 48.12 J/(mol K) (AlB2 type).", "Measured: standard entropy 44.4 J/(mol K) (298 K).", "Measured: standard entropy 44.4 J/(mol K), or 14.8 J/(K·mol of atoms) (298 K)."], "ground_state": {"method": "r²SCAN", "program": "dft", "energy_above_hull_meV_per_atom": 64, "magnetic_order": "none"}, "notes_on_the_results": {"notes": ["The zone's boundary is listed only where a wave doubles the cell. The softest mode there has 99% of its kinetic energy on Ta, and moves the atoms mostly along c. Ta moves furthest."]}, "run_times": {"this_property": ["r²SCAN single point (3 atoms, 20×20×20 k-mesh): 7 s on 4 vCPUs (AMD EPYC).", "r²SCAN single point, 26 runs: from 9 s (3 atoms, 20×20×20 k-mesh) to 72 s (12 atoms, 2,000 k-points) on 16 vCPUs, summing to 16 min.", "phonopy, phonon spectrum and thermal properties from given force constants (3 atoms): 1 s on 4 vCPUs (AMD EPYC).", "phonopy, phonon density of states from given force constants (3 atoms): 1 s on 4 vCPUs (AMD EPYC).", "phonopy, phonon dispersion from given force constants (3 atoms): 1 s on 4 vCPUs (AMD EPYC).", "Together these used 4.2 vCPU-hours."]}}